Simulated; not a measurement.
{"formula": "CaV2O6", "space_group": "C2/m", "property": "point defect", "of": {"defect": "interstitial H"}, "method": {"name": "r²SCAN supercell at one k-point, searched from several starting structures in PBEsol, corrected for its size, and set against HSE06's band edges", "program": "VASP 6.6.1, with our DFT code for the band edges and the permittivity, and pydefect 0.10.1 for the correction", "known_error": "This sort of defect wasn't checked systematically, but donors' levels deeper than 0.1 eV were 0.4 eV from measured ones on average, and anion vacancies' 0.6 eV; formation energies were 0.5 eV off for Schottky and Frenkel pairs, nearly all in halides, and a like calculation of neutral oxygen vacancies was 0.8 eV off."}, "notes": ["Charges from +1 to −1 were calculated, in a supercell of 54 atoms whose images lie 9.5 Å apart. There, at one mean-value k-point, away from Γ, VASP relaxed eleven defect structures with PBEsol, and then, with r²SCAN, the best at each charge that the defect held. A relaxation stops, often at its first step in the second functional, once it is predicted to gain under 4 meV more in the first or 8 meV in the second, and that gain is counted. One that runs out of steps may have up to 50 meV left. The size correction (after Kumagai and Oba) uses a static permittivity of 7.4 to 17.5 by axis.", "Only its likeliest places were calculated, so a lower one may have been missed. Only the nearest neighbours are listed, so longer bonds may be left out. In such a compound of V, HSE06's gap may be too wide as well as too narrow, and the levels' depths err with it. The edges' error also passes into the formation energies of charged states, and of those with a shallow or localised carrier.", "The remaining notes are on the crystal's structure and ground state.", "In our tests on thirteen oxides of pentavalent V, the gap in r²SCAN was from 13% narrower than the measured one to 30% wider, and more often wider."], "caution": "Some of these results are doubtful; see the notes after them.", "structure": {"cell": {"a": 10.114, "b": 3.636, "c": 7.131, "beta": 103.5}, "sites": [["Ca", "2a", 0, 0, 0], ["V", "4i", 0.2362, 0, 0.6712], ["O", "4i", 0.0902, 0, 0.7284], ["O", "4i", 0.246, 0, 0.3964], ["O", "4i", 0.3601, 0, 0.874]], "relaxed_in": "r²SCAN", "starting_structure": "a calculated one from the Materials Project"}, "values": {"host_band_gap_eV": 4.51, "stable_charges": [1, 0], "transition_levels": [{"charges": "+1/0", "above_valence_band_eV": 2.98, "below_conduction_band_eV": 1.53}], "formation_energy_with_fermi_level_at_valence_band_top_eV": {"+1": -2.55, "0": 0.43}, "formation_energy_with_fermi_level_in_mid_gap_eV": -0.29, "growth_for_these_energies": {"favours_the_defect": "most", "chemical_potentials_from_elements_at_0_K_eV": {"H": -0.72}, "in_equilibrium_with": ["solid Ca₂V₂O₇ from the Materials Project", "solid H₂O from the Materials Project", "solid V₆O₁₃ from the Materials Project"]}, "unpaired_electrons": {"+1": 0, "0": 1}, "capture_of_a_carrier": {"charge_before": 0, "captures": "hole", "zero_phonon_line_eV": 2.98, "relaxation_energy_eV": 0.73, "mean_phonon_energy_meV": 123, "huang_rhys_factor": 5.9, "classical_barrier_to_nonradiative_capture_eV": 1.75, "emission_peak_if_radiative_eV": 2.25, "emission_width_at_300_K_eV": 0.71}}, "ground_state": {"method": "r²SCAN", "program": "our DFT code", "energy_above_hull_meV_per_atom": 0, "magnetic_order": "none"}, "notes_on_the_results": {"notes": ["Aligned by the mean electrostatic potential, HSE06's valence-band top lies 0.72 eV below r²SCAN's, and its conduction-band bottom 0.63 eV above r²SCAN's, whose gap is 3.16 eV with the supercell's settings. Unless it is said below, a deep level stays put while those edges move, so its depth changes by that edge's shift.", "At a charge of +1, it has 1 O at 0.99 Å. At a charge of 0, with one unpaired electron and 73% of the atoms' spin on one V, it has 1 O at 0.96 Å.", "At a charge of 0 the defect can capture a hole from the valence-band top, which frees 2.98 eV. The atoms then move, by 1.8 amu^½ Å in mass-weighted distance, and give 0.73 eV to phonons, so the emission peaks at 2.25 eV. Of that relaxation, 0.31 eV is the correction for the cell's size, mostly for the ions' polarisation beyond it. The motion and its forces are only those within the cell. By the forces that set off that motion, the phonons' mean energy is 123 meV, and so the Huang–Rhys factor is 5.9. That makes the band 0.70 eV wide at half its height in the cold, and 0.71 eV at 300 K. The two states' parabolas cross 1.7 eV up, which is the classical barrier to capture without light. Any error in HSE06's gap passes into these energies. Stiff modes rule the phonons' mean energy, so the Huang–Rhys factor is a lower bound. The hole is taken from its band's edge, though by this method it first traps itself in this crystal, by 0.50 eV, which would lower the zero-phonon line by as much. In our tests in GaN, this method's emission peaks were 0.15 to 0.9 eV too low.", "In r²SCAN the lowest state at a charge of −1 came from the proton's own structure, and lies 0.56 eV below the best from the other starting structures. From +1 to that state the H stays bonded to O, and the highest filled orbital then has its largest share, 35%, on one V.", "With the Fermi level at the valence-band top, the formation energy is 6.00 eV at a charge of −1. By these runs that charge is never stable, and in a larger cell the defect may not keep it.", "H₂ and O₂ are taken as no richer than at 1000 K and 1 bar, and all else is at 0 K. Steam and hydrogen's other gaseous compounds are counted only as solids at 0 K, so in a crystal that hydrogen reduces easily the true formation energy is higher. With the Fermi level less than 2.55 eV above the valence-band top its energy is below zero, so it would form until it had pushed the Fermi level back.", "The remaining notes are on the crystal's structure and ground state.", "Only estimates put some other structures of this formula higher, so one may still be lower. They rest partly on stored DFT results in our DFT code's r²SCAN and our DFT code's r²SCAN+rVV10, shifted by a fit to the scale of our DFT code's r²SCAN, and partly on a structure that a learned potential relaxed, and DFT didn't."]}, "run_times": {"this_property": ["Our DFT code, r²SCAN single point (9 atoms, 100 k-points): 4 s on 4 vCPUs (AMD EPYC 9R45).", "Our DFT code, HSE06 single point with band energies (9 atoms, 50 k-points, bands at 4 k-points): 35 s on 16 vCPUs (AMD EPYC).", "Our DFT code, r²SCAN single point with band energies (9 atoms, 162 k-points, bands at 4 k-points): 9 s on 4 vCPUs (AMD EPYC).", "Our DFT code, r²SCAN DFPT Γ-point phonons, permittivity and Born charges with their ground state (9 atoms, 100 k-points, 100-point k-mesh for the density and further k-points of its own for the field's response): 62 s on 4 vCPUs (Intel Xeon Platinum 8488C).", "pydefect, finite-size charge corrections, 14 runs: 2 to 3 s each on 4 vCPUs (AMD EPYC), summing to 29 s.", "Its runs, timed or not, include those on the perfect crystal, and any on an element, but not those behind its hull of competing phases."]}}